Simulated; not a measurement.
{"formula": "LiBa2Fe2N3", "space_group": "C2/c", "property": "surface energy and band edges", "of": {"face": "(1 1 1)", "termination": "LiBa, with BaN at 0.93 Å beneath it as cut"}, "method": {"name": "r²SCAN on a slab, with HSE06 for the band edges that are marked so", "program": "dft"}, "notes": ["The cut breaks 9.6 Ba–N (2.88 to 2.92 Å) and 3.2 Li–N (1.98 Å) bonds per nm², for the two new faces together.", "The slab is bare and stoichiometric. A learned potential (PET-OMat) chose its cut and starting positions, from which r²SCAN relaxed it, with its middle held.", "The remaining notes are on the crystal's structure and ground state.", "r²SCAN can choose the wrong magnetic order, or give one to a crystal that really has none."], "caution": "Some of these results are doubtful; see the notes after them.", "structure": {"cell": {"a": 6.877, "b": 11.785, "c": 6.779, "beta": 92.52}, "sites": [["Li", "4e", 0, 0.187, 0.25], ["Ba", "8f", 0.2461, 0.0689, 0.9018], ["Fe", "8f", 0.1347, 0.294, 0.6069], ["N", "4e", 0, 0.5991, 0.25], ["N", "8f", 0.1368, 0.1449, 0.5017]], "relaxed_in": "r²SCAN", "starting_structure": "a calculated one from the Materials Project", "slab": {"atoms": 80, "thickness_A": 21.9, "surface_cell": {"a": 6.82, "b": 9.72, "gamma": 70.8}}}, "values": {"surface_energy_J_per_m2": null, "ionisation_energy_eV": null, "electron_affinity_eV": null}, "ground_state": {"method": "r²SCAN", "program": "dft", "energy_above_hull_meV_per_atom": 0, "magnetic_order": "antiferromagnetic"}, "notes_on_the_results": {"notes": ["Those differ slightly, which adds to the error of any difference between the runs, and can by itself fail a check.", "The slab, or the cell that it's set against, may not have kept the crystal's state of spins and orbitals, since the slab has under a quarter of that cell's gap. So its figures are unreliable, and none is given as a value.", "The remaining notes are on the crystal's structure and ground state.", "Without a U, the gap in r²SCAN of a compound with moments on an open d shell can be several times too narrow."], "on_the_method": {"known_error": "None applies, since it gives no value."}}, "run_times": {"this_property": ["The learned potential PET-OMat, first guess at the structure, which DFT may not use (16 atoms): 8 s on 4 vCPUs (AMD EPYC).", "The learned potential PET-OMat, screening and relaxations of candidate slabs, 3 runs (at most 96 atoms): from 1.8 min (1 face) to 9.0 min (14 faces) on 16 vCPUs (AMD EPYC), summing to 14 min.", "r²SCAN relaxation in a fixed cell (32 atoms, 16 k-points, spin-polarised, cell with vacuum, 7 steps): 7 s on one H100 GPU.", "r²SCAN relaxation in a fixed cell, 7 runs (spin-polarised, cell with vacuum): from 2.3 min (32 atoms, 16 k-points, 5 steps) to 16 min (80 atoms, 24 k-points, 5 steps) on 16 vCPUs, summing to 48 min.", "r²SCAN single point, 3 runs (spin-polarised, cell with vacuum): from 1.7 min (32 atoms, 9 k-points) to 53 min (48 atoms, 64 k-points) on 16 vCPUs, summing to 60 min.", "r²SCAN single point, 8 runs (spin-polarised): from 14 s (32 atoms, 9 k-points, cell with vacuum) to 20 min (80 atoms, 48 k-points, cell with vacuum) on 16 vCPUs, summing to 37 min.", "r²SCAN single point (16 atoms, 720 k-points, spin-polarised): 8 s on one H100 GPU.", "r²SCAN single point with band energies (48 atoms, 64 k-points, bands at 20 k-points, spin-polarised, cell with vacuum): 33 min on 16 vCPUs (Intel Xeon).", "HSE06 single point with band energies (16 atoms, 3×3×3 k-mesh, bands at 3 k-points, spin-polarised): 54 s on 16 vCPUs (Intel Xeon).", "r²SCAN single point with band energies (16 atoms, 3×3×3 k-mesh, bands at 1 k-point, spin-polarised): 31 s on 4 vCPUs (Intel Xeon).", "r²SCAN single point with band energies, 2 runs (spin-polarised): 19 s (16 atoms, 80 k-points, bands at 1 k-point) and 6.0 min (48 atoms, 25 k-points, bands at 20 k-points, cell with vacuum) on 16 vCPUs (Intel Xeon).", "HSE06 single point (32 atoms, 9 k-points, spin-polarised, cell with vacuum): 37 min on 16 vCPUs (Intel Xeon).", "HSE06 single point, 2 runs (9 k-points, spin-polarised, cell with vacuum): 92 s (32 atoms) and 8.6 min (48 atoms) on 16 vCPUs.", "Together these used 65 vCPU-hours and 15 s of an H100.", "These runs were for 3 cuts of its faces together."]}}